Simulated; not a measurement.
{"property": "capture of carriers at a defect's level", "host": "monoclinic ZrO₂", "formula": "ZrO2", "space_group": "P2_1/c", "defect": "a vacancy of Zr", "symbol": "v_Zr", "level": "(-1/-2)", "series": ["Capture at the levels of v_Zr in monoclinic ZrO₂", "Capture at the (-1/-2) level of v_Zr in monoclinic ZrO₂, alone and with a neighbouring defect", "Capture at the (-1/-2) level of defects on a site of Zr in monoclinic ZrO₂", "Capture at the (-1/-2) level of a vacancy on a cation's site, in several hosts"], "method": "Every value is calculated by DFT, and not measured, in our plane-wave PAW DFT code. Each is under its method's name: the screened hybrid HSE06; DD-r²SCAN, which is r²SCAN with a share of 1/ε∞ = 0.206 of unscreened exact exchange; the middle-range hybrid HISS; or plain r²SCAN, whose gap is too narrow. The cell has 144 sites, on r²SCAN's lattice, with one mean-value k-point and smooth cutoffs centred on 510 eV (HSE06 and HISS) and 540 eV (DD-r²SCAN and r²SCAN). Each charge's start came from a search of many sites, shapes and spins in r²SCAN and HSE06, on an earlier build. HSE06 relaxed those starts. To find two states that a downhill path joins, one charge's structure is then given the other charge and relaxed. Each method relaxed both states at those spins, and followed each along the line through the minima, with closed shells kept unpolarised. Lower electronic states were searched for at both minima's structures, and not at the other points. The points take a looser SCF tolerance than the default, which moved a test's energy by under 0.2 meV. Where the carrier leaves its orbital on the defect, the difference of the two curves is extended as a straight line. Levels have Kumagai and Oba's correction (Phys. Rev. B 89, 195205), and count from that method's own band edges. The ions beyond the cell are added, as a second vibration that a point charge displaces, to the relaxation energies, Huang–Rhys factors, light, barriers and cross-sections. Cross-sections follow Alkauskas, Yan and Van de Walle (Phys. Rev. B 90, 075202), on each method's anharmonic curves. All take HSE06's electron–phonon coupling with the bands within 26 meV of the edge, uncorrected for the cell's charge, and a point charge's Sommerfeld factor at HSE06's harmonic mean mass. That analysis is by our own code. There is no spin–orbit coupling, dispersion term, vibrational entropy or narrowing of the gap by vibrations.", "lab_check": {"result": "This kind missed most of the marks that were set before it was compared with measurements. Only its levels passed. The figures are HSE06's, mostly for Si, Ge and GaN, and no gate oxide or silicon nitride was checked.", "levels": "Passed in HSE06 and DD-r²SCAN, and missed in the other two. 55 of 57 were found, and missed by 0.13 eV on average (10% of the gap), and by up to 0.67. DD-r²SCAN's missed by 0.13, HISS's by 0.18 and r²SCAN's by 0.28. Differences within a host missed by 0.14 eV, which is 90% of their mean size, though those over 0.2 eV had the right sign in 93% of pairs. The only three in oxides (Ga₂O₃ and ZnO) were all about 0.4 eV too shallow (34 to 71% of their depth). HSE06's gaps of GaN and AlN are 8% too narrow, and the other hybrids' 5 to 16% too wide. Oxides' gaps may be further off.", "relaxation_energies": "Missed. 20 were too large by 0.17 eV on average (53% of the measured mean), as an offset and not a factor, and the other hybrids' were larger still. In GaN about 0.07 eV of that comes from how the measured ones are defined. Changes within a host were good to 28%, and those over 0.1 eV had the right sign in 96% of pairs. Ten phonon energies were 37% too low, largely as they leave out the ions beyond the cell.", "light": "Missed. All 16 energies were too low, by 0.45 eV on average (17%; DD-r²SCAN's missed by 12% and HISS's by 11%) and by up to 1.3 in ZnO, though changes over 0.2 eV within a host all had the right sign. Ten widths in GaN were within 11% on average, but their order was unreliable.", "cross_sections": "Missed badly. 30 of 44 got a value. The 16 that release under three times their relaxation energy were off by a median factor of 10, and by up to 10⁵. The other 14 were off by a median factor of about 6,000, and by up to 10¹⁰ or more, nearly all too low, as were all 7 at attractive centres.", "barriers": "Missed. The cross-sections' own had a value for only 11, which missed by 0.02 eV on average, or as much as their size. Of the 16 classical barriers on the curves, 8 were under 0.1 eV, and the rest were 0.12 to 2.3 eV. So a high barrier or a small cross-section here doesn't show that the real capture is slow."}, "known_error": "A random sample, of 69 levels of 25 defects, was repeated in HSE06 in a cell about twice as large, at one k-point. In gaps over 2 eV the levels moved by 0.3% of the gap on average, the relaxation energies by 1.5% of their mean and the barriers by 5% of theirs. In narrower gaps those were 1.3%, 7% and 27%, the last mostly in a few cases. Cross-sections typically moved under twofold, but at worst by over 10⁵ (in Ge). By the later, fuller set of those repeats, about one in nine distances between the minima, and one in seven Huang–Rhys factors, moved by 10% or more. Searching 26 crossings in all coordinates changed their barriers by about 20% of their mean, and lowered 5 by over 0.1 eV. In a small cell, VASP's HSE06 repeated 172 sums of the two relaxation energies to 0.3% of their mean in the wider gaps, and to 0.5% in the narrower. In one more it ended in another electronic state, and was 55% higher. A barrier that rests on an extended curve is rough. Searching 61 defects again, with three times the random moves, found a lower state at 7 of their 183 stable charges (4%).", "definitions": "Q is the mass-weighted distance along the straight line from the higher charge's minimum (x = 0) to the lower's (x = 1). A charge's relaxation energy is its energy at the other's structure above its own minimum. Its phonon energy is from the cell's curvature along Q about that minimum, and its Huang–Rhys factor counts the phonons in its relaxation. A barrier on the curves is the least classical energy at which the two states meet, with the carrier at its band's edge. Tunnelling or a crossing off the line can make a real activation energy far lower, and a repulsive centre's field adds to it. Marcus's is (released − λ)²/4λ, for the mean relaxation energy λ, where the two are within twofold. A capture is inverted if it releases more than the final charge's relaxation energy. Light's energies are vertical ones, between the level and that band's edge. They're given where they lie in the gap and both charges keep the carrier on the defect, and don't show that it glows. A width is at half height, for a Gaussian. It takes one vibration along the line for all those in the cell, and so is narrower than they would give wherever soft and stiff ones both take part. A cross-section is for direct capture by many phonons alone, into one final structure, and is the coefficient over √(3kT/m), with the density-of-states mass. It leaves out capture through excited or hydrogen-like states, other vibrations, Auger capture and light, so a real one can be far larger. The carrier is taken to be in its band, though many oxides trap holes by themselves. A host's atom between the sites, with an empty site beside it, has sometimes just swung aside by about 1 Å, with its bonds whole. A small v is a vacancy.", "notes_with_values_in_HSE06_unless_they_name_another_method": ["In this host HSE06 traps a hole with no defect, about 0.18 eV from its band's edge. So a defect binds one only by as much as its level is deeper than that.", "Some of these results are doubtful; see the notes after them."], "band_gap_eV": {"HSE06": 5.29, "DD-r²SCAN": 6.01, "HISS": 6.14, "r²SCAN": 4.15}, "level_above_valence_band_eV": {"HSE06": 2.07, "DD-r²SCAN": 2.39, "HISS": 2.59, "r²SCAN": 1.25}, "distance_between_the_minima_u½Å": {"HSE06": 3.74, "DD-r²SCAN": 3.66, "HISS": 3.68, "r²SCAN": 3.57}, "longest_move_of_an_atom_Å": {"HSE06": 0.43, "DD-r²SCAN": 0.41, "HISS": 0.42, "r²SCAN": 0.41}, "part_of_each_relaxation_energy_from_ions_beyond_the_cell_eV": 0.27, "states": [{"charge": -1, "net_spin_μB": 1, "structure_in_HSE06": "One O lies between the sites, with 1 O at 1.30 Å and 1 Zr at 2.38 Å. A 7-fold site of Zr is empty, 1.91 Å from the O. A 3-fold site of O is empty, 1.04 Å from the O. The two empty sites are 2.05 Å apart.", "relaxation_is_a_rough_one_from_an_extended_curve_in": "r²SCAN", "relaxation_energy_eV": {"HSE06": 1.53, "DD-r²SCAN": 1.58, "HISS": 1.73, "r²SCAN": 1.18}, "phonon_energy_meV": {"HSE06": 26, "DD-r²SCAN": 27, "HISS": 28, "r²SCAN": 25}, "Huang_Rhys_factor": {"HSE06": 51.0, "DD-r²SCAN": 51.0, "HISS": 55.0, "r²SCAN": 40.0}}, {"charge": -2, "net_spin_μB": 0, "structure_in_HSE06": "One O lies between the sites, with 1 O at 1.43 Å and 2 Zr at 2.26 to 2.37 Å. A 7-fold site of Zr is empty, 2.19 Å from the O. A 3-fold site of O is empty, 1.42 Å from the O. The two empty sites are 2.05 Å apart.", "relaxation_energy_eV": {"HSE06": 1.6, "DD-r²SCAN": 1.65, "HISS": 1.72, "r²SCAN": 1.44}, "phonon_energy_meV": {"HSE06": 34, "DD-r²SCAN": 34, "HISS": 35, "r²SCAN": 32}, "Huang_Rhys_factor": {"HSE06": 43.0, "DD-r²SCAN": 43.0, "HISS": 44.0, "r²SCAN": 39.0}}], "electron_capture": {"reaction": "v_Zr(-1) + e⁻ → v_Zr(-2)", "centre": "repulsive", "energy_released_eV": {"HSE06": 3.22, "DD-r²SCAN": 3.62, "HISS": 3.55, "r²SCAN": 2.9}, "barrier_on_the_curves_eV": {"HSE06": 0.74, "DD-r²SCAN": 1.07, "HISS": 0.86, "r²SCAN": 0.62}, "Marcus's_barrier_eV": {"HSE06": 0.43, "DD-r²SCAN": 0.62, "HISS": 0.48, "r²SCAN": 0.48}, "emitted_light_eV": {"HSE06": 1.62, "DD-r²SCAN": 1.96, "HISS": 1.83, "r²SCAN": 1.46}, "its_width_at_0_K_eV": {"HSE06": 0.53, "DD-r²SCAN": 0.54, "HISS": 0.55, "r²SCAN": 0.51}, "absorbed_light_that_frees_the_carrier_eV": {"HSE06": 4.75, "DD-r²SCAN": 5.19, "HISS": 5.28}, "doubts_on_the_cross_section": "With the coupling at v_Zr(-1) instead, HSE06 gives 6.8e-24 cm².", "direct_multiphonon_cross_section_at_300_K_cm²": {"HSE06": 3e-22, "DD-r²SCAN": 1.5e-24, "HISS": 2.2e-23, "r²SCAN": 2.2e-21}, "its_range_among_the_hybrids_in_decades": 2.3, "in_HSE06": {"coupling_eV_per_u½Å": 0.029, "coupling_taken_at": "v_Zr(-2)", "Sommerfeld_factor_at_300_K": 0.012, "coefficient_at_300_K_cm³_per_s": 2e-15, "cross_section_cm²": {"150 K": 6.7e-24, "450 K": 5.1e-21}, "its_activation_energy_near_300_K_eV": 0.17}}, "hole_capture": {"reaction": "v_Zr(-2) + h⁺ → v_Zr(-1)", "centre": "attractive", "energy_released_eV": {"HSE06": 2.07, "DD-r²SCAN": 2.39, "HISS": 2.59, "r²SCAN": 1.25}, "barrier_rests_on_an_extended_curve_in": "HSE06, DD-r²SCAN, HISS and r²SCAN", "barrier_on_the_curves_eV": {"HSE06": 0.07, "DD-r²SCAN": 0.15, "HISS": 0.13, "r²SCAN": 0.0}, "Marcus's_barrier_eV": {"HSE06": 0.04, "DD-r²SCAN": 0.09, "HISS": 0.11, "r²SCAN": 0.0}, "emitted_light_eV": {"HSE06": 0.54, "DD-r²SCAN": 0.82, "HISS": 0.86}, "its_width_at_0_K_eV": {"DD-r²SCAN": 0.55, "HISS": 0.6}, "absorbed_light_that_frees_the_carrier_eV": {"HSE06": 3.67, "DD-r²SCAN": 4.05, "HISS": 4.31, "r²SCAN": 2.69}, "doubts_on_the_cross_section": "A value over 1.3e-14 cm² passes what s-wave scattering allows at 300 K, so it only shows that the capture is very fast.", "direct_multiphonon_cross_section_at_300_K_cm²": {"HSE06": 1.5e-14, "DD-r²SCAN": 2e-15, "HISS": 2.4e-15, "r²SCAN": 8.3e-14}, "its_range_among_the_hybrids_in_decades": 0.9, "in_HSE06": {"coupling_eV_per_u½Å": 0.0078, "coupling_taken_at": "v_Zr(-1)", "Sommerfeld_factor_at_300_K": 26.0, "coefficient_at_300_K_cm³_per_s": 9.8e-08, "cross_section_cm²": {"150 K": 2.1e-14, "450 K": 1.4e-14}, "its_activation_energy_near_300_K_eV": -0.01}}, "agreement_between_methods": {"the_level_lies": {"in the gap's lower half": "HSE06, DD-r²SCAN, HISS and r²SCAN"}, "the_lower_barrier_on_the_curves_is": {"the hole's": "HSE06, DD-r²SCAN, HISS and r²SCAN"}, "the_electron's_capture_is": {"inverted": "HSE06, DD-r²SCAN, HISS and r²SCAN"}, "the_hole's_capture_is": {"inverted": "HSE06, DD-r²SCAN, HISS and r²SCAN"}, "range_of_λ_among_the_hybrids_as_percent_of_its_mean": 10}, "atoms_in_HSE06": {"orbital_that_takes_the_carrier": "By Löwdin's projections at x = 0.5 and one k-point, which can make like atoms differ, it has 47% on O1 (mostly p) and 36% on O2 (mostly p), and 1% on the half of the atoms that is furthest from the defect.", "bonds_and_near_distances_that_change_most_Å_from_-1_to_-2": ["Zr3–O1 2.909 → 2.371", "O1–O5 4.125 → 4.474", "O6–O1 3.018 → 3.327", "O1–O3 2.902 → 3.145", "Zr3–O2 2.293 → 2.086", "Zr4–O2 2.330 → 2.123", "Zr3–O12 2.128 → 2.294", "O1–O2 1.298 → 1.426", "Zr1–O1 2.377 → 2.259"], "shortest_distances_between_a_vacancy's_neighbours_Å": ["O–O 1.30 → 1.43 (2.80 in the perfect crystal)", "O–O 2.64 → 2.65 (2.58 in the perfect crystal)", "O–O 2.74 → 2.82 (2.55 in the perfect crystal)", "O–O 2.84 → 2.84 (2.59 in the perfect crystal)", "O–O 2.89 → 2.87 (3.27 in the perfect crystal)", "O–O 2.91 → 2.92 (2.67 in the perfect crystal)"], "columns": "atom | place at x = 0, in Å from the defect's middle | move to x = 1, in Å | moments at x = 0 and 1, in μB | Bader charges likewise", "nearest_atoms": ["O1 | -0.28 -0.56 -0.44 | 0.00 -0.23 -0.36 | 0.50 0.00 | -0.36 -0.69", "O2 | -0.26 -0.01 -1.62 | 0.02 0.18 -0.24 | 0.41 0.00 | -0.45 -0.72", "Zr1 | -2.30 -1.62 0.22 | 0.13 0.03 -0.08 | 0.01 0.00 | 2.70 2.71", "O3 | -1.13 2.22 -0.53 | -0.03 0.00 0.05 | 0.01 0.00 | -1.24 -1.24", "Zr2 | 0.42 -1.17 2.60 | 0.01 0.01 0.00 | 0.00 0.00 | 2.69 2.68", "O4 | -1.35 -2.13 2.03 | 0.02 0.03 -0.02 | 0.00 0.00 | -1.36 -1.37", "O5 | 1.51 2.66 1.42 | 0.00 0.00 0.01 | 0.00 0.00 | -1.31 -1.31", "O6 | 1.87 -0.14 1.63 | 0.01 0.00 0.01 | 0.01 0.00 | -1.33 -1.34", "O7 | 2.45 -0.22 -1.33 | 0.04 0.00 0.05 | 0.00 0.00 | -1.34 -1.34", "O8 | 2.00 2.72 -1.45 | 0.01 0.01 0.00 | 0.00 0.00 | -1.32 -1.32", "O9 | -1.01 -3.08 -0.44 | -0.03 -0.13 0.04 | 0.03 0.00 | -1.33 -1.33", "O10 | -0.85 0.35 3.17 | 0.01 0.01 0.00 | 0.00 0.00 | -1.35 -1.35", "O11 | -2.92 -0.09 -1.10 | 0.00 0.02 -0.03 | 0.00 0.00 | -1.38 -1.38", "Zr3 | 1.31 -1.21 -2.79 | -0.15 0.04 0.14 | 0.01 0.00 | 2.71 2.72", "Zr4 | -1.83 1.58 -2.26 | 0.05 -0.01 0.01 | 0.01 0.00 | 2.69 2.70", "O12 | 2.28 -2.68 -3.98 | -0.02 -0.01 0.02 | 0.00 0.00 | -1.39 -1.39"]}, "curves_in_HSE06": {"columns": "x | Q in u½Å | the cell's energy in eV above its own minimum, of v_Zr(-1) | of v_Zr(-2). Brackets mark a point that the curve leaves out, as one charge's electrons are changing their state there or before it, and a dash one that wasn't obtained.", "points": ["-1.53 | -5.71 | 2.619 | (5.567)", "-1.13 | -4.23 | 1.412 | 4.198", "-0.74 | -2.75 | 0.595 | 3.087", "-0.34 | -1.28 | 0.131 | 2.114", "0.00 | 0.00 | 0.000 | 1.335", "0.25 | 0.94 | 0.074 | 0.823", "0.50 | 1.87 | 0.304 | 0.400", "0.75 | 2.81 | 0.701 | 0.109", "1.00 | 3.74 | 1.263 | 0.000", "1.29 | 4.83 | (1.943) | 0.174", "1.53 | 5.72 | – | 0.629", "1.77 | 6.61 | – | 1.433", "2.00 | 7.46 | – | 2.638"]}, "repeats": {"HSE06_in_72_sites_at_one_k_point": {"level_above_valence_band_eV": 2.11, "distance_u½Å": 3.72, "relaxation_energies_eV": [1.52, 1.6], "barriers_eV": {"electron": 0.66, "hole": 0.08}, "sum_of_that_cell's_own_two_relaxation_energies_at_those_structures_eV": {"HSE06 in our DFT code": 2.443, "HSE06 in VASP 6.6.1, at 600 eV": 2.434, "the RPA on HSE06's orbitals, in our DFT code, for which one k-point is rough, above all in a narrow gap": 2.428}}, "HSE06_in_288_sites_at_one_k_point": {"level_above_valence_band_eV": 2.09, "distance_u½Å": 3.9, "relaxation_energies_eV": [1.55, 1.61], "barriers_eV": {"electron": 0.7, "hole": 0.07}, "cross_sections_at_300_K_cm²": {"electron": 1.3e-22, "hole": 7.7e-15}}}, "host_crystal": {"primitive_cell_Å": ["5.1534 0.0000 -0.0098", "0.0000 5.2249 0.0000", "-0.8617 0.0000 5.2606"], "supercell_matrix": [[-1, -2, -1], [1, -2, 1], [-2, 1, 1]], "nearest_image_Å": 12.5, "means_over_directions_in_r²SCAN": {"optical_permittivity": 4.86, "static_permittivity": 20.1, "mean_longitudinal_optical_phonon_meV": 87}, "masses_of_one_band_and_valley_in_HSE06": {"electron": {"density_of_states": 3.1, "harmonic_mean": 1.4}, "hole": {"density_of_states": 3.3, "harmonic_mean": 2.6}}}, "notes_on_the_results": {"notes_with_values_in_HSE06_unless_they_name_another_method": ["This v_Zr(-1) lies 0.03 eV above the lowest that was found at that charge. The level between the two charges' lowest states is at 2.10 eV from the valence band's edge.", "v_Zr(-2) is never the lowest charge (a negative U), by at least 0.04 eV: -1 and -4 are equal at 2.06 eV from the valence band's edge.", "When the lowest v_Zr(-1) was given an electron, it relaxed to a state 0.38 eV above the lowest v_Zr(-2)."]}, "run_times": ["HSE06 relaxation and search for lower electronic states in our DFT code (143 atoms): 29 s on one H100.", "HSE06 relaxation and search for lower electronic states in our DFT code, 3 runs (143 atoms): 27 to 32 s each on one H200.", "HSE06 in our DFT code: both charges' relaxations, the points of both curves, and the searches for lower electronic states, 3 runs (71 to 287 atoms): 128 to 477 s each on one H200.", "HSE06 relaxation of the perfect supercell, and band edges in the primitive cell, in our DFT code, 3 runs (72 to 288 atoms): 16 to 21 s each on one H200.", "HSE06 electron–phonon couplings with the band edges in our DFT code, 2 runs (143 to 287 atoms): 126 to 490 s each on one H200.", "DD-r²SCAN in our DFT code: both charges' relaxations, the points of both curves, and the searches for lower electronic states (143 atoms): 195 s on one H200.", "DD-r²SCAN relaxation of the perfect supercell, and band edges in the primitive cell, in our DFT code (144 atoms): 24 s on one H200.", "HISS in our DFT code: both charges' relaxations, the points of both curves, and the searches for lower electronic states (143 atoms): 221 s on one H100.", "HISS relaxation of the perfect supercell, and band edges in the primitive cell, in our DFT code (144 atoms): 33 s on one H200.", "r²SCAN in our DFT code: both charges' relaxations, the points of both curves, and the searches for lower electronic states (143 atoms): 403 s on 32 vCPUs (AMD EPYC).", "r²SCAN relaxation of the perfect supercell, and band edges in the primitive cell, in our DFT code (144 atoms): 12 s on 32 vCPUs (AMD EPYC).", "two points in the RPA on HSE06's orbitals in our DFT code, in the small cell, 2 runs (71 atoms): 112 to 183 s each on one H200."]}